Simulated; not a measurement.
{"material": "amorphous AlN", "defect": "Ge in place of Al", "method": "These results are calculated by density functional theory, in the hybrid HSE06 unless a key names another functional. The film is modelled by 6 periodic cells, with no surface, which were chosen from 12 for a low energy and a wide gap. First the learned potential PET-MAD-S 1.6 quenched them from the melt at about 100 K/ps, with springs to keep hot anions from pairing. r²SCAN then aged each by keeping whichever of over 100 local disturbances lowered it, and r²SCAN+rVV10 relaxed it to zero stress. Plain r²SCAN then relaxed its atoms once more. Each site is a random Al atom of a cell. The film only relaxes about the defect, and isn't melted or annealed with it, so an impurity that was there during growth may be bonded otherwise. Our plane-wave PAW DFT code relaxed each charge at fixed volume and spin, first in r²SCAN (500 eV) from distorted starts and from the neighbouring charges' structures, and then in HSE06 (450 eV) from the best of those, at the k-point (¼, ¼, ¼), with Γ too for the band edges. Spin–orbit coupling and zero-point motion are left out. Charged cells have Kumagai and Oba's correction, and vertical levels that of Gake et al., both in our own code, with the film's dielectric constants from perturbation theory in r²SCAN, at Γ in one to three of its cells.", "known_error": "In our tests, mostly on vacancies, H and main-group guests in oxides and nitrides, a site's thermodynamic level in HSE06 moved by 0.05 eV in VASP at the same structures (root mean square), by 0.2 in a cell four times as large, and by 0.2 with 60% more starts, which moved a mean of six sites by 0.1. Most hardly moved, and a few by 1 eV or more. Those starts moved HSE06's vertical levels by 0.4 eV, and formation energies in both HSE06 and r²SCAN by 0.2, apart from two sites in Si₃N₄. Where we compared them, HSE06's gaps of such cells lay from about 1.5 eV under measured ones (SiO₂ and AlN) to about 1 over (Nb₂O₅), so whether a level near an edge is in a real film's gap isn't settled.", "check_against_measurements": "We found no measured level of an identified defect in an amorphous nitride. In HSE06, eleven vertical levels in amorphous oxides were 0.9 eV from measured absorption, photoemission and detrapping energies (root mean square), which misses our bar of 0.6, though an absorption also has the attraction that these leave out. The error in a change was 1.2 eV, against 2.1 for predicting none. HSE06's thermodynamic levels in two silicate glasses failed against redox potentials in melts: under 80% of pairs were in order, and changes were worse than predicting none. A melt compensates each charge and these cells don't, and the errors follow the defect's charge, by about 1 eV for each unit.", "definitions": "A level is the Fermi level at which two relaxed charges are equal in energy, whatever barrier lies between them. A vertical level keeps the atoms of its first charge, and has no attraction between electron and hole. Each method's edges are its own highest filled and lowest empty levels of the same cell with nothing added. They can be tail states, and they and the film's own traps can lie on the miscoordinated atoms that a fast quench leaves. U is the level at which a charge gains an electron less that at which it loses one. It is given only at sites where every carrier is on or beside the defect, and the spin on the Ge changes in both steps with no bond between anions made or broken, so its mean needn't be the difference of the mean levels. A carrier counts as spread if under about half of it lies in a sphere of 15 atoms' volume. So small a cell can't hold a shallow, hydrogen-like state. A state with no unpaired electron is spin-restricted. Each method has its own state of each charge, which is the lowest that it found, except that one with a spread carrier has to be 0.7 eV lower to count, and one with a carrier trapped elsewhere 0.5 eV. Charges that weren't tried can be lower, as the film itself can trap further carriers. A bond is any contact within 0.45 Å of the covalent radii's sum that no third atom bridges at over 80°. Formation energies have the Fermi level at the method's own valence edge, and exchange atoms with Ge and fcc Al. They leave out what the glass itself gained, where undoing the defect shows a gain. If the Ge held all the change, its formal valence would be the charge plus 3. An atom's spin or share is that in its Voronoi cell.", "charges_tried": ["+1", "0", "−1"], "site": "2 of 6", "place_angstrom": [10.4, 0.65, 5.07], "bonds_of_the_Al_that_was_there_in_r2scan": "N at 1.81, N at 1.84, N at 1.86, N at 1.97 Å", "the_host_cells_atoms_by_number_of_bonds_in_r2scan": {"Al": {"4": 53, "5": 1}, "N": {"3": 3, "4": 47, "5": 4}}, "structure_before_relaxing_made_from_the_r2scan_host": {"lattice_angstrom": [[10.742, 0.172, 0.075], [0.171, 10.471, 0.019], [0.075, 0.019, 10.5]], "positions_angstrom": {"Al1": [9.69, 9.72, 7.01], "Al2": [7.96, 9.55, 8.85], "Al3": [1.44, 8.72, 1.85], "Al4": [10.16, 3.33, 4.6], "Al5": [1.28, 1.57, 2.38], "Al6": [2.78, 4.2, 3.59], "Al7": [6.83, 9.28, 5.99], "Al8": [3.72, 4.51, 6.25], "Al9": [6.94, 7.58, 0.32], "Al10": [4.84, 2.05, 5.24], "Al11": [8.0, 5.12, 9.97], "Al12": [9.15, 7.67, 5.15], "Al13": [3.3, 7.26, 6.69], "Al14": [6.4, 3.87, 7.47], "Al15": [8.23, 5.8, 2.76], "Al16": [6.17, 9.57, 2.76], "Al17": [10.28, 2.61, 10.4], "Al18": [5.05, 0.64, 0.09], "Al19": [1.23, 2.84, 7.43], "Al20": [0.98, 8.17, 5.29], "Al21": [10.29, 7.04, 7.98], "Al22": [7.89, 0.33, 0.85], "Al23": [9.66, 4.16, 7.92], "Al24": [7.35, 6.65, 7.87], "Al25": [6.03, 6.6, 5.17], "Al26": [0.75, 3.98, 2.06], "Al27": [9.0, 8.18, 1.91], "Al28": [2.38, 1.64, 5.2], "Al29": [8.74, 3.0, 1.98], "Al30": [2.7, 0.1, 10.37], "Al31": [10.61, 9.78, 9.91], "Al32": [7.98, 2.14, 9.49], "Al33": [5.94, 2.25, 2.35], "Al34": [1.61, 10.34, 7.5], "Al35": [5.25, 5.43, 2.08], "Al36": [3.67, 3.27, 0.72], "Al37": [10.5, 6.81, 0.25], "Al38": [5.08, 8.67, 8.66], "Al39": [6.81, 4.18, 4.36], "Al40": [0.39, 6.34, 3.15], "Al41": [6.09, 0.75, 7.74], "Al42": [3.8, 10.45, 2.84], "Al43": [4.26, 8.19, 0.99], "Al44": [1.86, 4.78, 9.13], "Al45": [0.87, 5.23, 5.67], "Al46": [8.82, 1.64, 6.78], "Al47": [7.56, 1.15, 4.05], "Al48": [3.49, 7.35, 3.75], "Al49": [4.03, 9.53, 5.79], "Al50": [2.53, 5.95, 1.22], "Al51": [3.65, 2.29, 8.17], "Al52": [4.74, 5.85, 9.6], "Al53": [2.29, 7.85, 9.4], "N54": [0.79, 4.61, 3.87], "N55": [3.53, 5.72, 2.81], "N56": [0.39, 3.41, 9.02], "N57": [9.34, 7.14, 3.39], "N58": [7.48, 7.48, 6.11], "N59": [5.32, 9.75, 7.14], "N60": [4.55, 7.74, 5.32], "N61": [1.57, 7.81, 3.53], "N62": [0.93, 6.51, 9.1], "N63": [2.83, 3.93, 7.79], "N64": [2.39, 3.09, 2.1], "N65": [3.68, 1.76, 9.99], "N66": [10.7, 3.88, 6.39], "N67": [8.13, 2.98, 7.82], "N68": [7.93, 10.48, 7.16], "N69": [1.64, 9.71, 9.27], "N70": [3.88, 7.24, 8.48], "N71": [10.51, 8.65, 0.97], "N72": [5.34, 3.69, 1.46], "N73": [2.52, 7.71, 0.72], "N74": [2.37, 1.4, 7.1], "N75": [3.26, 4.91, 10.36], "N76": [5.11, 0.66, 1.93], "N77": [10.51, 0.79, 7.04], "N78": [9.68, 8.77, 8.57], "N79": [5.3, 2.29, 7.2], "N80": [2.29, 8.91, 6.43], "N81": [6.5, 5.85, 3.45], "N82": [7.02, 9.94, 4.32], "N83": [5.84, 4.86, 5.97], "N84": [10.11, 9.33, 5.25], "N85": [6.37, 5.2, 8.84], "N86": [0.86, 1.57, 4.19], "N87": [4.47, 8.69, 2.73], "N88": [8.46, 3.47, 0.13], "N89": [6.22, 2.47, 4.19], "N90": [2.58, 5.88, 5.79], "N91": [8.96, 5.8, 8.41], "N92": [6.87, 8.1, 9.02], "N93": [9.37, 0.86, 10.11], "N94": [3.4, 3.2, 4.99], "N95": [10.62, 6.93, 6.13], "N96": [10.56, 2.64, 1.69], "N97": [3.75, 0.51, 4.64], "N98": [8.46, 6.46, 0.81], "N99": [8.97, 1.82, 4.99], "N100": [5.36, 6.72, 0.66], "N101": [0.66, 5.66, 1.41], "N102": [6.74, 0.72, 9.64], "N103": [7.73, 1.5, 2.19], "N104": [7.48, 9.09, 1.38], "N105": [2.2, 10.48, 1.74], "N106": [8.65, 4.13, 3.47], "N107": [4.48, 9.54, 10.19], "Ge108": [10.4, 0.65, 5.07]}}, "gap_in_hse06_ev": 3.49, "gap_in_r2scan_ev": 2.74, "levels": [{"charges": "+1/0", "above_valence_edge_in_hse06_ev": 2.45, "below_conduction_edge_in_hse06_ev": 1.04, "above_valence_edge_in_r2scan_ev": 1.7}, {"charges": "0/−1", "above_valence_edge_in_hse06_ev": 1.15, "below_conduction_edge_in_hse06_ev": 2.34, "above_valence_edge_in_r2scan_ev": 0.58}, {"charges": "+1/−1", "above_valence_edge_in_hse06_ev": 1.8, "below_conduction_edge_in_hse06_ev": 1.69, "above_valence_edge_in_r2scan_ev": 1.14}], "vertical_levels": [{"from_charge": "0", "to_charge": "+1", "above_valence_edge_in_hse06_ev": -0.15, "below_conduction_edge_in_hse06_ev": 3.64, "notes_on_hse06": ["Here it lies within the valence band."]}, {"from_charge": "0", "to_charge": "−1", "above_valence_edge_in_hse06_ev": 2.59, "below_conduction_edge_in_hse06_ev": 0.9}], "u_by_charge_in_hse06_ev": {"0": -1.3}, "states_in_hse06": [{"charge": "+1", "unpaired_electrons": 0, "lowest_of_the_charges_tried_at_fermi_levels": "below 1.80 eV", "formation_energy_in_r2scan_ev": 1.67, "correction_included_in_hse06_ev": 0.28, "bonds_of_the_added_Ge": "N at 1.80, N at 1.83, N at 1.85, N at 1.93 Å", "unpaired_electrons_tried_in_either_method": [0], "starts": {"HSE06": 1, "r²SCAN": 12}, "largest_force_ev_per_angstrom": 0.015}, {"charge": "0", "unpaired_electrons": 1, "carriers": "on or beside the defect", "formation_energy_in_r2scan_ev": 3.37, "bonds_of_the_added_Ge": "N at 1.86, N at 1.87, N at 1.87 Å", "atoms_with_most_spin": [{"atom": "Ge108", "spin": 0.51}, {"atom": "N86", "spin": 0.11, "from_the_added_atom_angstrom": 1.9, "bonds": "Al at 1.87, Ge at 1.87, Al at 1.90, Al at 2.15 Å"}, {"atom": "N84", "spin": 0.11, "from_the_added_atom_angstrom": 1.9, "bonds": "Al at 1.83, Ge at 1.87, Al at 1.90, Al at 1.97 Å"}], "unpaired_electrons_tried_in_either_method": [1], "starts": {"HSE06": 1, "r²SCAN": 16}, "largest_force_ev_per_angstrom": 0.017, "relaxed_positions_of_atoms_that_moved_over_0.15_angstrom": {"Al1": [9.78, 9.85, 7.06], "Al19": [0.76, 2.36, 7.42], "Al52": [4.65, 5.72, 9.5], "N63": [3.33, 4.17, 7.96], "N77": [10.52, 0.93, 7.3], "Ge108": [10.19, 0.44, 4.36]}}, {"charge": "−1", "unpaired_electrons": 0, "carriers": "on or beside the defect", "lowest_of_the_charges_tried_at_fermi_levels": "above 1.80 eV", "formation_energy_in_r2scan_ev": 3.95, "correction_included_in_hse06_ev": -0.01, "bonds_of_the_added_Ge": "N at 1.91, N at 1.93, N at 1.98 Å", "unpaired_electrons_tried_in_either_method": [0, 2], "starts": {"HSE06": 1, "r²SCAN": 26}, "largest_force_ev_per_angstrom": 0.029, "relaxed_positions_of_atoms_that_moved_over_0.15_angstrom": {"Al1": [9.79, 9.86, 7.08], "Al19": [0.78, 2.36, 7.43], "Al27": [9.22, 8.76, 2.35], "Al37": [10.37, 6.83, 0.37], "N63": [3.14, 4.1, 7.89], "N77": [10.52, 0.93, 7.35], "N84": [10.19, 9.3, 5.41], "N99": [8.98, 1.68, 4.87], "Ge108": [10.08, 0.27, 4.14]}}]}